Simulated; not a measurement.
{"formula": "BaZnO2", "space_group": "P3_121", "property": "effective masses", "method": {"name": "r²SCAN without spin–orbit coupling or phonons, as the bare bands' conductivity masses, averaged over each edge's carriers at 300 K", "program": "The DFT code and BoltzTraP2 26.3.1"}, "notes": ["A carrier's mass is the harmonic mean over directions.", "The distance to the next band is the least at one k-point, among the states within 0.1 eV of the edge.", "Coordinates of k are in the reciprocal axes of the conventional cell.", "The remaining notes are on the crystal's structure and ground state.", "The gap in r²SCAN is typically 20 to 30% too narrow, by our tests."], "caution": "Some of these results are doubtful; see the notes after them.", "values": {"electron_mass_mₑ": 0.4, "electron_masses_by_direction_mₑ": {"in the ab plane": 0.42, "along c": 0.38}, "electron_density_of_states_mass_mₑ": 0.4, "effective_density_of_conduction_states_at_300_K_per_cm3": 6.3e+18, "conduction_bottom_at": "Γ", "distance_to_the_next_conduction_band_eV": 1.45, "hole_mass_mₑ": 4.0, "hole_masses_by_direction_mₑ": {"in the ab plane": 3.8, "along c": 4.4}, "hole_density_of_states_mass_mₑ": 4.7, "effective_density_of_valence_states_at_300_K_per_cm3": 2.6e+20, "valence_top_at": "near k = (0.01, 0, 0.15)", "distance_to_the_next_valence_band_eV": 0.0}, "structure": {"cell": {"a": 5.881, "c": 6.729}, "sites": [["Ba", "3a", 0.346, 0, "1/3"], ["Zn", "3b", 0.4162, 0, "5/6"], ["O", "6c", 0.1272, 0.7036, 0.9593]], "relaxed_in": "r²SCAN", "starting_structure": "a measured one from the Crystallography Open Database"}, "ground_state": {"method": "r²SCAN", "program": "dft", "energy_above_hull_meV_per_atom": 0, "magnetic_order": "none"}, "notes_on_the_results": {"on_the_method": {"known_error": "We have no test on bands as narrow as its holes', whose masses depend strongly on the functional, and whose real carriers often hop as small polarons, while in our tests the electrons' masses of 12 semiconductors were 8% off HSE06's."}}, "run_times": {"this_property": ["r²SCAN single point with band energies, 3 runs (12 atoms, 4×4×4 k-mesh): from 10 s (bands at 1 k-point) to 25 s (bands at 38 k-points) on 4 vCPUs (Intel Xeon), summing to 54 s.", "r²SCAN single point with band energies, 4 runs (12 atoms, 4×4×4 k-mesh): from 12 s (bands at 101 k-points) to 38 s (bands at 320 k-points) on 16 vCPUs, summing to 1.8 min.", "BoltzTraP2, band interpolation and Boltzmann transport (12 atoms, 5 bands, 341 irreducible k-points): 16 s on 4 vCPUs (AMD EPYC).", "Together these used 33 vCPU-minutes."]}}